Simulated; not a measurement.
{"formula": "Ce5Sn3", "space_group": "I4/mcm", "property": "magnetic moments under pressure", "method": {"name": "r²SCAN, from cells of slightly less and more volume with the shape and atoms relaxed, at 0 K", "program": "dft", "known_error": "In our tests of r²SCAN on three strongly magnetic metals, the net moment's fall with pressure was within 12% of the measured one in two of them, but three times too small in YFe₂, and in 29 crystals whose d ln m/d ln V was 1 or more, another meta-GGA found no magnetic order in half, and typically differed by a factor of two in the rest."}, "notes": ["The values leave out spin–orbit coupling.", "The remaining notes are on the crystal's structure and ground state.", "r²SCAN leaves the 4f electron of trivalent Ce at the Fermi level, which can make an insulator a metal. A partly filled 4f shell has several states in r²SCAN, and a calculation can end in one that is up to 0.1 eV per atom above the lowest.", "r²SCAN can give a metal moments that are too large, or that the real one lacks, and can choose the wrong order."], "caution": "Some of these results are doubtful; see the notes after them.", "values": {"log_moment_slope_with_log_volume": null, "hydrostatic_bulk_modulus_GPa": null}, "structure": {"cell": {"a": 8.476, "c": 14.209}, "sites": [["Ce", "4c", 0, 0, 0], ["Ce", "16l", 0.1661, 0.6661, 0.1522], ["Sn", "4a", 0, 0, 0.25], ["Sn", "8h", 0.3671, 0.8671, 0]], "relaxed_in": "r²SCAN", "starting_structure": "a calculated one from the Materials Project"}, "ground_state": {"method": "r²SCAN", "program": "dft", "energy_above_hull_meV_per_atom": 46, "magnetic_order": "antiferromagnetic"}, "notes_on_the_results": {"notes": ["Under pressure the energy jumps in a strained cell, as it does where the electrons end in another state, so no slope is given.", "Its elastic constants didn't settle whether the structure is mechanically stable, and these results are for it with its symmetry kept.", "The remaining notes are on the crystal's structure and ground state.", "The crystal lies 46 meV per atom above another structure of this formula, a measured one (COD 1527416) in space group I4/mcm too but with its atoms arranged differently.", "In its magnetic order, a distortion shifts atoms by up to 0.06 Å, which is averaged out in the structure that is given."]}, "run_times": {"this_property": ["r²SCAN relaxation in a fixed cell, with its SCF unconverged, 3 runs (32 atoms, 100 k-points, spin-polarised): 11 to 13 min each on 16 vCPUs (AMD EPYC), summing to 35 min.", "r²SCAN relaxation in a fixed cell, 2 runs (32 atoms, 100 k-points, spin-polarised): 47 min (1 step) and 2.5 h (8 steps) on 32 vCPUs (Intel Xeon).", "Together these used 113 vCPU-hours."]}}